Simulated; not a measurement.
{"formula": "Zn4Si2O7(OH)2·H2O", "space_group": "Imm2", "property": "relaxed structure and ground state", "method": {"name": "optB86b-vdW", "program": "VASP 6.6.1", "in_general": "The crystal is relaxed with density functional theory in VASP, a plane-wave PAW code, using optB86b-vdW, a nonlocal van der Waals functional, with spin. DFT starts from a learned potential's guess (PET-MAD or PET-OMat) where that lies near the starting structure, and from the starting structure too where the guess goes far. A few collinear magnetic orders are tried wherever a moment survives, and the relaxation keeps the starting symmetry unless such an order lowers it. All this is at 0 K, for perfectly ordered crystals, without zero-point energy, spin–orbit coupling or a Hubbard U. VASP gives the energies, forces and stresses, and our own optimiser moves the atoms and the cell, with the stress corrected for the finite cutoff."}, "notes": ["Its formula, as written here, counts as 2 formula units."], "structure": {"cell": {"a": 8.46, "b": 10.772, "c": 5.109}, "sites": [["Zn", "8e", 0.2035, 0.1615, 0], ["H", "4c", 0.3792, 0, 0.1769], ["H", "4c", 0.4106, 0, 0.65], ["Si", "4d", 0, 0.1463, 0.5072], ["O", "2a", 0, 0, 0.5985], ["O", "2b", 0, 0.5, 0.0272], ["O", "4c", 0.3071, 0, 0.0268], ["O", "4d", 0, 0.1644, 0.1899], ["O", "8e", 0.1609, 0.2058, 0.6342]], "relaxed_in": "optB86b-vdW", "starting_structure": "a measured one from the Crystallography Open Database", "before_relaxation": {"space_group": "Imm2", "cell": {"a": 8.367, "b": 10.73, "c": 5.115}, "sites": [["Zn", "8e", 0.2047, 0.1613, 0], ["H", "4c", 0.374, 0, 0.1904], ["H", "4c", 0.4256, 0, 0.6432], ["Si", "4d", 0, 0.1465, 0.5076], ["O", "2a", 0, 0, 0.5912], ["O", "2b", 0, 0.5, 0.0195], ["O", "4c", 0.305, 0, 0.041], ["O", "4d", 0, 0.1669, 0.1938], ["O", "8e", 0.1602, 0.2055, 0.6362]]}}, "values": {"volume_Å3_per_atom": 11.64, "density_g_per_cm3": 3.44, "formation_energy_eV_per_atom": -1.796, "band_gap_eV": 3.24, "least_direct_gap_eV": 3.41, "magnetic_order": "none"}, "measured": ["Measured at an unlisted temperature: a = 8.367 Å, b = 10.730 Å and c = 5.115 Å (Zeitschrift für Kristallographie, 1977; COD 9008269). The relaxed volume is 1.4% larger. In the measured cell, the relaxed fractional coordinates put every atom but H within 0.07 Å of its measured place, and every H within 0.14 Å. A measured place of H is often rough, above all where it was found with X-rays, which hardly see H and put it too near the atom that it is bonded to."], "notes_on_the_results": {"notes": ["Relaxed Zn₄Si₂O₇(OH)₂·H₂O (its formula unit is taken as Zn₂H₂SiO₅): space group Imm2, 20 atoms in the primitive cell, 11.64 Å³ per atom, 3.44 g/cm³", "Neighbours: Zn has 4 O (1 at 1.95, 2 at 1.96 and 1 at 1.98 Å) [ZnO₄ tetrahedron, angles 105 to 112°]. H1 and H2 have 1 O at 0.98 Å, and face 1 O at 2.06 to 2.11 Å (O–H···O 154 to 171°). Si has 4 O (1 at 1.63 and 3 at 1.64 Å) [SiO₄ tetrahedron, angles 105 to 113°]. O1 has 2 Si at 1.64 Å (147° apart). O2 has 2 H at 0.98 Å (101° apart). O3 has 1 H at 0.98 Å and 2 Zn at 1.95 Å (Zn–O–Zn 126°). O4 and O5 have 1 Si at 1.63 to 1.64 Å and 2 Zn at 1.96 to 1.98 Å. The shortest Zn–Si distance is 3.05 Å, Si–Si 3.15 Å and Zn–Zn 3.28 Å.", "Formation energy: −1.796 eV per atom, from hcp Zn (space group P6_3/mmc), H₂ molecules, Si (space group Fd-3m) and O₂ molecules.", "Magnetism: no moments survive from a start with parallel spins.", "Band gap (optB86b-vdW): 3.24 eV, indirect, from a point near k = (0, 0.83, 0.42) to Γ. The least direct gap is 3.41 eV, at Γ. Here k is in the reciprocal axes of the conventional cell."]}, "run_times": {"this_calculation": ["VASP, optB86b-vdW single point (20 atoms, 24 k-points, spin-polarised, light settings): 59 s on 32 vCPUs (AMD EPYC).", "The learned potential PET-OMat, finite-difference Hessian to precondition DFT's relaxation, 2 runs (20 atoms): 13 to 14 s each on 4 vCPUs (AMD EPYC).", "VASP, optB86b-vdW relaxation, 2 runs (20 atoms): 2.7 min (96 k-points, 3 steps) and 2.9 min (24 k-points, 5 steps) on 32 vCPUs (AMD EPYC).", "VASP, optB86b-vdW single point with band energies (20 atoms, 45 k-points, bands at 69 k-points): 86 s on 32 vCPUs (AMD EPYC).", "Together these used 4.3 vCPU-hours."]}}